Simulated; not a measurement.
{"formula": "MnGaSe3", "space_group": "Pnma", "property": "band gap", "method": {"name": "HSE06, without phonons or spin–orbit coupling", "program": "dft", "known_error": "In our tests HSE06 and r²SCAN disagreed on which magnets are half-metals, as on Co₂MnSi and Co₂FeSi, and we have no test of one spin's gap against measurement."}, "notes": ["HSE06 exaggerates a metal's splitting of the spins, and can make a half-metal of one that really has no such gap, or no moments.", "The calculation keeps the crystal's symmetry, so it could miss a gap that needs orbitals or charges to order, or atoms to pair.", "The remaining notes are on the crystal's structure and ground state.", "Without a U, r²SCAN can turn an insulating sulfide or selenide with moments into a metal, as r²SCAN did GaV₄S₈ in our tests, though most such metals had no gap in HSE06 either.", "r²SCAN can give a metal moments that are too large, or that the real one lacks, and can choose the wrong order."], "caution": "The crystal's structure or ground state is in some doubt; see the notes after the results.", "values": {"band_gap_eV": 0.0, "gap_of_one_spin_eV": 2.77}, "structure": {"cell": {"a": 10.277, "b": 3.768, "c": 12.683}, "sites": [["Mn", "4c", 0.0983, 0.25, 0.1166], ["Ga", "4c", 0.2687, 0.25, 0.7976], ["Se", "4c", 0.0766, 0.25, 0.9063], ["Se", "4c", 0.0875, 0.25, 0.3247], ["Se", "4c", 0.2318, 0.25, 0.6102]], "relaxed_in": "r²SCAN", "starting_structure": "a calculated one from the Alexandria database"}, "ground_state": {"method": "r²SCAN", "program": "dft", "energy_above_hull_meV_per_atom": 32, "band_gap_eV": 0.0, "magnetic_order": "ferromagnetic", "kind_of_order_is_decided_in_this_method": false}, "notes_on_the_results": {"notes": ["The valence and conduction bands overlap, by at least 0.64 eV.", "It is a half-metal in HSE06: the minority spin has a gap of 2.77 eV, with the Fermi level about 0.7 eV above the gap's lower edge.", "In r²SCAN it is a half-metal too.", "The remaining notes are on the crystal's structure and ground state.", "Started from a learned potential's guess instead, DFT relaxes the crystal into another form, with space group Pnma and 25.40 Å³ per atom, which is 4 meV per atom lower."]}, "run_times": {"this_property": ["HSE06 single point with band energies, 2 runs (20 atoms, 63 k-points, bands at 11 k-points, spin-polarised): 2.5 to 3.0 min each on 32 vCPUs (AMD EPYC).", "PBEsol+U single point, 2 runs (20 atoms, 6 k-points, spin-polarised): 13 to 14 s each on 4 vCPUs (AMD EPYC).", "PBEsol+U search for the lowest filling of the orbitals (20 atoms, 6 k-points, spin-polarised, light settings): 37 s on 4 vCPUs (AMD EPYC).", "Together these used 3.0 vCPU-hours."]}}